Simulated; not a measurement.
{"formula": "SrCa2Ag2", "space_group": "I4/mmm", "property": "Bader charges", "method": {"name": "r²SCAN, with Bader's analysis of the density", "program": "our DFT code", "known_error": "In our tests on over 100 crystals, our DFT code's and VASP's mean charges of an element differed by 0.01 e in the median, and by about 0.3 e at most, in perchlorates, where our DFT code's match a calculation with all the electrons."}, "notes": ["A Bader charge is not an oxidation state: in a salt it's usually smaller, and in an alloy it also counts how the atoms share the space.", "Our own script averages the atoms' charges, and gives any maximum of the density on a bond between two like atoms of a non-metal or metalloid to those atoms.", "Electrons between the atoms, as in an electride, count as an atom's unless the density has a maximum there."], "structure": {"cell": {"a": 4.868, "c": 13.432}, "sites": [["Sr", "2a", 0, 0, 0], ["Ca", "4d", 0, 0.5, 0.25], ["Ag", "4e", 0, 0, 0.3973]], "relaxed_in": "r²SCAN", "starting_structure": "a calculated one from the Alexandria database"}, "values": {"mean_charges_e": {"Sr": 1.32, "Ca": 1.17, "Ag": -1.83}, "mean_basin_volumes_Å3": {"Sr": 25.5, "Ca": 18.3, "Ag": 48.5}}, "ground_state": {"method": "r²SCAN", "program": "our DFT code", "energy_above_hull_meV_per_atom": 83, "magnetic_order": "none"}, "run_times": {"this_property": ["Our DFT code, r²SCAN single point with Bader charges (5 atoms, 576 k-points): 14 s on 4 vCPUs (Intel Xeon)."]}}